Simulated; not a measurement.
{"property": "XPS core-level shifts at a defect", "host": "wurtzite GaN", "formula": "GaN", "space_group": "P6_3mc", "defect": "Li on a site of Ga next to Sn on a site of Ga", "symbol": "Li_Ga–Sn_Ga(-1)", "charge": -1, "series": ["Core-level shifts of Sn in wurtzite GaN", "Core-level shifts of Li in wurtzite GaN", "Core-level shifts of the host's atoms around a guest on a site of Ga next to Sn on a site of Ga in wurtzite GaN"], "method": "Every value is calculated by DFT, and not measured, in the plane-wave PAW program VASP 6.6.1. The cell has 156 sites, on a lattice from r²SCAN in our DFT code, with one mean-value k-point, a cutoff of 410 eV, a finer grid for the density than usual and the PAW files Ga_d_GW, Li_GW, N and Sn_d. The start is the lowest state of this charge in an earlier search of many sites, shapes and spins, in r²SCAN and HSE06. Its relaxation is in the meta-GGA r²SCAN, as a closed shell. That state's bonds, charges and core levels are used to choose at most three atoms, within 5.5 Å of the defect. On that structure, r²SCAN, the screened hybrid HSE06 and the GGA PBEsol give each one's binding energy as the difference of two total energies (ΔSCF), without and with a whole core hole. Its electron leaves the cell, the valence electrons relax, and the atoms and the other core electrons are held. The hole has no spin, and there is no spin–orbit coupling. Such an energy holds a constant of the PAW file, so only its shift is given, from a reference in the same supercell. Our own code aligns each cell with the perfect one by its far atoms' core levels, and takes out the potential of a charged defect's images, as Kumagai and Oba's point charges (Phys. Rev. B 89, 195205) in the crystal's calculated static permittivity. Bader charges are from critic2, with the smooth valence density summed in the whole density's basins, so they can differ from all-electron ones. The warm-ups start from neutral atoms' density, which in a charged cell draws a harmless warning from VASP's mixer (BRMIX).", "definitions": "A positive shift is to a higher binding energy. It's that between two peaks of one sample, with one Fermi level, in the limit of few defects. A defect that moves the Fermi level also moves all the peaks together, which isn't counted. A charged defect's own potential is counted, with no screening by free carriers or by a nearby defect of the other sign. The initial-state part is from the Kohn–Sham core level in the ground state, and the screening part is the rest, which is negative where the electrons screen the hole better than at the reference. The final state is the one that an SCF with a closed shell reached, and there are no satellites, widths or intensities. Few atoms lie beside a dilute defect, so a shift doesn't show that its peak could be seen. A small v is a vacancy.", "lab_check": "This method missed its lab check, whose mark was a mean miss of 25%. On 36 shifts of a host's atom with one or two known bonds changed, r²SCAN's mean miss was 0.63 eV, or 56% of the measured shifts' mean size (59% in HSE06 and 52% in PBEsol). Of the 34 that were measured at 0.3 eV or more, it gave 33 the right sign and 1 almost no shift, but it gave the smaller shift of Si–H in silicon the wrong sign. All are lines of O, C, Si, Ge or As, so no metal's line was checked, and none was measured at a lone defect in a bulk crystal. They are of the same bond at a surface, at an interface or in a film, where its strain, screening and charge differ. Our shift was too large in 13 of the 14 where our defect was charged (mostly O–H), and too small in 15 of the 22 where it was neutral. On 6 shifts between two forms of a guest, mostly in heavily doped or implanted samples, r²SCAN's mean miss was 2.55 eV (89%), with every sign right. Most of that miss is from two shifts in SiO₂ between forms of opposite charge, which it made about 2.5 times too large.", "known_error": "In our tests in r²SCAN, a cell about twice as large moved 35 shifts at 16 charged defects by a mean 0.02 eV (1.5% of their mean size) and at most 0.08, and 12 shifts at 6 neutral ones by a mean 0.04 eV (6%) and at most 0.15, at a deep defect in silicon. A cutoff of 600 eV with harder PAW files for the light elements moved 20 shifts by a mean 0.01 eV (0.7%). Like atoms' core levels in the perfect cells differ by up to 0.04 eV, and mostly by under 0.01, so a shift of under 0.1 eV means little. Searching 61 defects again, with three times the random moves, found a lower state at 7 of their 183 stable charges (4%).", "lines": [{"line": "Sn 3d", "atom": "Sn1", "which": "the defect's own Sn", "neighbours_in_r²SCAN": "4 N at 1.99 to 2.09 Å", "Bader_charge_in_r²SCAN_e": 1.99, "against": "the line of Sn_Ga(+1) in the same crystal", "shift_eV": {"r²SCAN": -0.95, "HSE06": -0.96, "PBEsol": -0.93}, "agreement_between_methods": "The three methods agree on the sign. They span 0.03 eV, or 3% of their mean size.", "parts_in_r²SCAN_eV": {"initial_state": -0.96, "screening": 0.01}, "alignment_and_images_included_in_r²SCAN_eV": -0.74, "reference_sites_in_r²SCAN": [{"neighbours": "4 N at 2.04 to 2.05 Å", "Bader_charge_e": 2.0}]}, {"line": "Li 1s", "atom": "Li2", "which": "the defect's own Li", "neighbours_in_r²SCAN": "4 N at 2.00 to 2.05 Å", "Bader_charge_in_r²SCAN_e": 0.83, "against": "the line of Li_Ga(-2) in the same crystal", "shift_eV": {"r²SCAN": 0.42, "HSE06": 0.43, "PBEsol": 0.41}, "agreement_between_methods": "The three methods agree on the sign. They span 0.02 eV, or 5% of their mean size.", "parts_in_r²SCAN_eV": {"initial_state": 0.42, "screening": 0.0}, "alignment_and_images_included_in_r²SCAN_eV": 0.42, "reference_sites_in_r²SCAN": [{"neighbours": "4 N at 2.03 to 2.04 Å", "Bader_charge_e": 0.83}]}, {"line": "N 1s", "atom": "N3", "which": "the N whose bonds the defect changes most, or one of several such, which is on or near a site of its own, 2.0 Å from the nearest part of the defect", "neighbours_in_r²SCAN": "2 Ga at 1.90 Å, 1 Sn at 1.99 Å and 1 Li at 2.05 Å", "Bader_charge_in_r²SCAN_e": -1.61, "against": "the line of N in the perfect crystal", "shift_eV": {"r²SCAN": -0.89, "HSE06": -0.89, "PBEsol": -0.88}, "agreement_between_methods": "The three methods agree on the sign. They span 0.01 eV, or 1% of their mean size.", "parts_in_r²SCAN_eV": {"initial_state": -0.89, "screening": 0.0}, "alignment_and_images_included_in_r²SCAN_eV": -0.32, "reference_sites_in_r²SCAN": [{"neighbours": "4 Ga at 1.95 Å", "Bader_charge_e": -1.61}]}], "structure_in_r²SCAN": {"shape": "One Sn lies on a 4-fold site of Ga, with 4 N at 1.99 to 2.09 Å. One Li lies on a 4-fold site of Ga, with 4 N at 2.00 to 2.05 Å. Those two atoms are 3.16 Å apart.", "largest_force_eV_per_Å": 0.02, "triplet_above_the_closed_shell_at_this_structure_and_k_point_eV": 2.92, "nearest_and_most_shifted_atoms": {"columns": "atom, x, y and z (Å from the defect's middle), Bader charge (e), and initial-state shift (eV; Ga 2p, Li 1s, N 1s and Sn 3d) from its own site in the perfect crystal, or for one of the defect's own atoms from its reference", "rows": ["Sn1 -0.001 -0.917 1.287 +1.99 -0.96", "Li2 0.001 0.917 -1.287 +0.83 +0.42", "N3 0.000 1.002 0.756 -1.61 -0.89", "N4 -1.667 1.841 -1.895 -1.65 -1.54", "N5 1.670 1.840 -1.896 -1.65 -1.55", "N6 0.001 -1.042 -1.854 -1.65 -1.29", "N7 -1.680 -1.930 0.686 -1.61 +0.06", "N8 1.678 -1.932 0.686 -1.61 +0.05", "N9 -0.005 -0.973 3.377 -1.61 +0.05", "Ga10 -1.584 1.795 -3.778 +1.61 -0.67", "Ga11 1.591 1.797 -3.780 +1.61 -0.67", "Ga12 0.004 -0.944 -3.764 +1.60 -0.57", "Ga13 1.592 3.602 -1.246 +1.61 -0.67", "Ga14 -1.590 3.604 -1.245 +1.61 -0.67", "Ga15 -3.153 0.895 -1.248 +1.61 -0.63", "Ga16 3.155 0.894 -1.248 +1.61 -0.65"]}, "references": {"Li_Ga(-2)": "One Li lies on a 4-fold site of Ga, with 4 N at 2.03 to 2.04 Å.", "Sn_Ga(+1)": "One Sn lies on a 4-fold site of Ga, with 4 N at 2.04 to 2.05 Å."}, "primitive_cell_Å": ["3.1839 0.0000 0.0000", "-1.5920 2.7574 0.0000", "0.0000 0.0000 5.1846"], "supercell_matrix": [[3, -1, 1], [-2, -3, 2], [1, -2, -2]], "nearest_image_Å": 12.6}, "run_times": ["r²SCAN relaxation in VASP, with core levels and a triplet's single point, 3 runs (156 atoms): 864 to 1,233 s each on 16 vCPUs (AMD EPYC, Intel Xeon).", "r²SCAN relaxation of the perfect cell in VASP, with core levels (156 atoms): 701 s on 16 vCPUs (AMD EPYC).", "r²SCAN single point in VASP, and its Bader charges in critic2, 4 runs (156 atoms): 462 to 690 s each on 16 vCPUs (AMD EPYC, Intel Xeon).", "r²SCAN single points without a core hole and with each, in VASP, from a semilocal warm-up, 4 runs (156 atoms): 970 to 1,861 s each on 16 vCPUs (AMD EPYC).", "HSE06 single point without a core hole, in VASP, from a semilocal warm-up, 4 runs (156 atoms): 2,561 to 4,284 s each on 16 vCPUs (AMD EPYC).", "HSE06 single point with a core hole, in VASP, from a semilocal warm-up, 6 runs (156 atoms): 1,786 to 3,726 s each on 16 vCPUs (AMD EPYC, Intel Xeon).", "PBEsol single points without a core hole and with each, in VASP, from a semilocal warm-up, 4 runs (156 atoms): 486 to 1,003 s each on 16 vCPUs (AMD EPYC).", "PBEsol single point without a core hole, in VASP, from a semilocal warm-up (156 atoms): 181 s on 16 vCPUs (Intel Xeon)."]}